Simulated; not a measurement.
{"formula": "CrMn2FeN", "space_group": "P4/mmm", "property": "magnetocrystalline anisotropy and orbital moments", "method": {"name": "r²SCAN with spin–orbit coupling, in the projected form, by second variation, summed by tetrahedra, without the spins' canting", "program": "dft", "known_error": "On 20 ferromagnetic metals in our tests, given their measured structures and orders, it had the measured easy direction for 16 and the anisotropy constant within a factor of two for 10, but another order can reverse its sign. r²SCAN has no unique form for spins that can tilt. On 60 random magnets with small cells, in the DFT code but with smearing, older PAW data and coarser k-meshes, the spin–orbit part in its multicollinear form, which we trust less, differed from the projected form's by a median of 21%, and had the other sign for 6."}, "notes": ["In the calculated order, spins are opposed in all of the Cr–Mn pairs at 2.76 Å and in none of the Fe–Mn pairs at 2.76 Å. The real crystal's pattern can be another.", "The anisotropy is for 0 K, and includes the dipolar energy. We haven't tested the orbital moments against measurements.", "The remaining notes are on the crystal's structure and ground state.", "r²SCAN can give a metal moments that are too large, or that the real one lacks, and can choose the wrong order.", "r²SCAN puts the magnetic metals Cr, Fe and Co too low in energy beside many of their compounds, so this crystal's energy above the hull may be too high."], "values": {"anisotropy_constant_MJ_per_m3": -1.39, "anisotropy_energy_meV_per_magnetic_atom": -0.13, "easy_plane_at_right_angles_to": "c", "direction_is_clear_of_the_k_point_error": true, "field_that_turns_it_out_of_the_plane_T": 2.8, "spin_magnetisation_T": 1.25, "orbital_moments_μB": {"spins along c": {"Cr": -0.02, "Mn": 0.006, "Fe": 0.043, "N": 0.004}, "spins along a": {"Cr": -0.018, "Mn": 0.01, "Fe": 0.067, "N": 0.0}}}, "structure": {"cell": {"a": 3.949, "c": 3.868}, "sites": [["Cr", "1a", 0, 0, 0], ["Mn", "2e", 0, 0.5, 0.5], ["Fe", "1c", 0.5, 0.5, 0], ["N", "1b", 0, 0, 0.5]], "relaxed_in": "r²SCAN", "starting_structure": "a calculated one from the Alexandria database"}, "ground_state": {"method": "r²SCAN", "program": "dft", "energy_above_hull_meV_per_atom": 136, "magnetic_order": "ferrimagnetic"}, "notes_on_the_results": {"notes": ["Spin–orbit coupling is added to the collinear state by second variation. In r²SCAN the spin moments within atomic spheres are Cr −2.34, Mn 3.01, Fe 2.89 μB. The magnetic atoms are taken to be those of Cr, Mn and Fe.", "The spins lie in the plane at right angles to c. Along c they cost 0.131 meV per magnetic atom more, so K = −1.39 MJ/m³, to within about 0.04 from the k-points and how they are summed.", "In meV per magnetic atom, the energy along a less that along c is made of −0.113 from spin–orbit coupling in second variation with smearing, −0.007 from removing the smearing and −0.010 from the dipolar fields between the atoms (without a sample's shape). Half the change in each element's spin–orbit energy is Cr −0.044, Mn +0.051, Fe −0.118, N +0.000. That splits what two elements cause together equally between them, and would add up to the first part if second order were exact.", "Orbital moments are means over a site's atoms, projected on orthogonalised (Löwdin) atomic orbitals, in second variation, and positive where parallel to the atom's spin.", "As a magnet it has no easy axis, and so no magnetic hardness.", "The dipolar part is summed over the spin density of the run without spin–orbit coupling. It leaves out each atom's field on itself, taking an atom to be all the points that lie nearest to it. With touching spheres as the atoms, it would be −0.013 meV per magnetic atom, in place of −0.010.", "In its projected form, r²SCAN sees the spin density only along the direction that is being tested, so a tilt of the spins away from that direction has no exchange field. Symmetry lets the spins cant when they lie along some of these directions. The projected form leaves out the energy of that canting, which can exceed the whole anisotropy, and reverse its sign.", "The finest k-mesh has 5,488 points. The directions' energies are summed on it by tetrahedra, which have no smearing but converge more slowly with the k-mesh. The density, the spin and orbital moments and the elements' shares have a Gaussian smearing of 0.1 eV. The PAW data and the cutoff, of 561 eV, are the defaults of the DFT code."]}, "run_times": {"this_property": ["r²SCAN single point (5 atoms, 686 k-points, spin-polarised): 16 s on 4 vCPUs (Intel Xeon).", "NumPy and SciPy, dipolar sum over the spin density: 2 s on 4 vCPUs (Intel Xeon).", "r²SCAN single point with force-theorem magnetic anisotropy, continued from the converged state (5 atoms, 686 k-points, 5,488-point k-mesh for the non-self-consistent bands, spin-polarised): 98 s on 4 vCPUs (Intel Xeon).", "Together these used 7.7 vCPU-minutes."]}}